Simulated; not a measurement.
{"formula": "La2RhGa7", "space_group": "P-4m2", "property": "relaxed structure and formation energy", "method": {"name": "r²SCAN", "program": "dft", "known_error": "On alloys and other crystals with few anions or none in our tests, it missed measured formation enthalpies by 0.05 eV per atom and volumes by 1.5% on average. Its competing phases and elements may have used any of our builds. Put on one zero, their energies agreed within 0.13 meV per atom in nine of ten, but about one magnetic run in fifty ended in another state."}, "notes": ["A learned potential took the relaxation's first steps, and DFT finished it. No distortion of lower symmetry was looked for, except any that an order of spins or orbitals brings, so the crystal may be unstable against one.", "The hull is built from a list of measured and predicted phases of these elements, in the same method. Most of those were relaxed by a learned potential and then loosely by DFT, which in a few left the potential's cell as it was.", "In our tests the cohesive energies of 22 transition metals missed by 0.4 eV per atom on average, and a compound carries its elements' errors in proportion.", "The states at the Fermi level are averaged over about 0.1 eV.", "A label such as Ga1 counts that element's sites, in the structure's order.", "The formation energy is relative to double hcp La, fcc Rh and α-Ga.", "Our list of phases has no other structure of this formula, so none was compared."], "structure": {"cell": {"a": 4.317, "c": 10.582}, "sites": [["La", "2g", 0, 0.5, 0.2469], ["Rh", "1a", 0, 0, 0], ["Ga", "1b", 0.5, 0.5, 0], ["Ga", "1c", 0.5, 0.5, 0.5], ["Ga", "1d", 0, 0, 0.5], ["Ga", "2g", 0, 0.5, 0.6366], ["Ga", "2g", 0, 0.5, 0.8757]], "relaxed_in": "r²SCAN", "before_relaxation": {"source": "a calculated one from the Alexandria database", "space_group": "P-4m2", "cell": {"a": 4.334, "c": 10.717}, "sites": [["La", "2g", 0, 0.5, 0.2457], ["Rh", "1a", 0, 0, 0], ["Ga", "1b", 0.5, 0.5, 0], ["Ga", "1c", 0.5, 0.5, 0.5], ["Ga", "1d", 0, 0, 0.5], ["Ga", "2g", 0, 0.5, 0.6385], ["Ga", "2g", 0, 0.5, 0.8751]]}}, "values": {"formation_energy_eV_per_atom": -0.655, "energy_above_hull_meV_per_atom": 62, "cohesive_energy_eV_per_atom": 3.97, "band_gap_eV": 0.0, "states_at_fermi_level_per_eV_per_atom": 0.35, "unenhanced_sommerfeld_coefficient_mJ_per_K2_per_mol_of_atoms": 0.83, "density_g_per_cm3": 7.32, "volume_Å3_per_atom": 19.72, "magnetic_order": "none", "dimensions_of_bonding": 3, "is_polar": false, "nearest_neighbours_Å": {"Ga–Ga": 2.53, "Rh–Ga": 2.53, "La–Ga": 3.29}, "neighbours": {"La": "14 Ga at 3.29 to 3.44 Å and 2 Rh at 3.39 Å", "Rh": "8 Ga (4 at 2.53 and 4 at 3.05 Å) and 4 La at 3.39 Å [distorted cuboctahedron]", "Ga1": "4 Ga at 2.53 Å, 4 Rh at 3.05 Å and 4 La at 3.39 Å [distorted cuboctahedron]", "Ga2 and Ga3": "8 Ga (4 at 2.60 and 4 at 3.05 Å) and 4 La at 3.44 Å [distorted cuboctahedron]", "Ga4": "5 Ga (1 at 2.53 and 4 at 2.60 Å) and 4 La at 3.29 Å", "Ga5": "2 Rh at 2.53 Å, 3 Ga at 2.53 Å and 4 La at 3.32 Å"}, "lowest_mixture_of_other_formulas": [{"formula": "La3Ga8", "space_group": "Immm", "share_of_atoms": 0.426, "formation_energy_eV_per_atom": -0.727, "structure_is_from": "Alexandria"}, {"formula": "La2Rh3Ga9", "space_group": "Cmcm", "share_of_atoms": 0.406, "formation_energy_eV_per_atom": -0.75, "structure_is_by_analogy": true}, {"formula": "La2RhGa10", "space_group": "I4/mmm", "share_of_atoms": 0.168, "formation_energy_eV_per_atom": -0.608, "structure_is_by_analogy": true}], "energy_above_that_mixture_meV_per_atom": 62}, "notes_on_the_results": {"notes": ["No lower state came from starting with parallel or opposed spins."]}, "run_times": {"relaxation_and_ground_state": ["The learned potential PET-MAD, first guess at the structure, which DFT may not use (10 atoms): 10 s on 4 vCPUs (Intel Xeon).", "r²SCAN single point, 9 runs (10 atoms): from 9 s (192 k-points, light settings) to 18 s (432 k-points) on 4 vCPUs (AMD EPYC), summing to 1.8 min.", "r²SCAN single point, 3 runs (20 atoms, spin-polarised, light settings): from 10 s (128 k-points) to 14 s (100 k-points) on 16 vCPUs, summing to 37 s.", "r²SCAN relaxation (10 atoms, 196 k-points, 5 steps): 17 s on 4 vCPUs (AMD EPYC).", "r²SCAN relaxation (10 atoms, 432 k-points, 4 steps): 31 s on 16 vCPUs (Intel Xeon).", "r²SCAN single point with band energies (10 atoms, 256 k-points, bands at 115 k-points): 7 s on 16 vCPUs (AMD EPYC).", "Together these used 29 vCPU-minutes."]}}